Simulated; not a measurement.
{"formula": "Pt", "space_group": "Fm-3m", "property": "sound speeds, the Debye temperature, and rough estimates of the thermal conductivity", "method": {"name": "Christoffel's equation for sound, starting from the crystal as relaxed in r²SCAN+D4", "program": "dft", "run_in": "r²SCAN+D4", "by_quantity": ["Debye temperature, longitudinal speed of sound, transverse speed of sound: r²SCAN+D4, from the elastic constants"], "in_general": "The elastic constants, from strained cells in the ground state's own method, give the speeds and the Debye temperature. Cahill's model gives the conductivity of a glass, and Slack's formula a rough one for the crystal, with no scattering calculated and the anharmonicity guessed from Poisson's ratio. In our test on 51 measured crystals, with r²SCAN's elastic constants, Slack's was typically off by a factor of 2.6, either way. The ground state's own program gives the stresses. Our own scripts fit the elastic constants to them, and apply the published formulas."}, "structure": {"cell": {"a": 3.93}, "sites": [["Pt", "4a", 0, 0, 0]], "relaxed_in": "r²SCAN+D4", "starting_structure": "a measured one from the Crystallography Open Database"}, "values": {"longitudinal_sound_speed_of_a_polycrystal_in_km/s": 4.06, "shear_sound_speed_of_a_polycrystal_in_km/s": 1.58, "Debye_mean_of_the_sound_speeds_in_km/s": 1.79, "highest_sound_speed_in_any_direction_in_km/s": 4.1, "lowest_sound_speed_in_any_direction_in_km/s": 1.46, "acoustic_impedance_of_a_polycrystal_in_MRayl": 86.7, "Debye_temperature_from_the_elastic_constants_in_K": 215, "least_lattice_thermal_conductivity_at_300_K_by_Cahill's_model_in_W/(m_K)": 0.61, "lattice_thermal_conductivity_at_300_K_by_Slack's_formula_in_W/(m_K)": null}, "notes_on_the_results": {"notes": ["Sound, from the elastic constants by the DFT code's r²SCAN+D4: in a polycrystal 4.06 km/s lengthwise and 1.58 in shear, from a bulk modulus of 281 GPa, a shear modulus of 53.3 GPa and a density of 21.35 g/cm³. Its acoustic impedance is 86.7 MRayl.", "The three waves' speeds in km/s are 4.00, 1.66 and 1.66 along a. Over all directions they range from 1.46 to 4.10.", "Debye temperature: 215 K, from a mean speed of 1.79 km/s, which is over the single crystal's directions and weights the slowest waves most.", "Cahill's model gives 0.61 W/(m K) at 300 K for the conductivity that its lattice would have as a glass, which is roughly the least that it could have.", "In r²SCAN+D4 it is a metal, whose electrons carry and scatter heat, so Slack's estimate is left out.", "A scan of these strained cells with the program dftd4 found no sharp step in D4."]}, "run_times": {"this_calculation": ["r²SCAN+D4 relaxation in a fixed cell for the elastic constants, 2 runs (1 atom, 29×29×29 k-mesh, 1 step): 8 to 14 s each on 16 vCPUs (AMD EPYC).", "r²SCAN+D4 relaxation in a fixed cell for the elastic constants (1 atom, 29×29×29 k-mesh, 1 step): 12 s on 4 vCPUs (Intel Xeon).", "dftd4, D4 dispersion coefficients under strain (1 atom): 1 s on 4 vCPUs (Intel Xeon).", "Together these used 6.7 vCPU-minutes."]}}